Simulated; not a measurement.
{"reaction": "Hf(NEtMe)(OMe)3 → Hf(NHMe)(OMe)3 + C2H4", "what": "Loss of an alkene from NEtMe in (ethylmethylamido)trimethoxohafnium, in the gas", "ligands": {"NEtMe": "ethylmethylamido", "OMe": "methoxo", "NHMe": "methylamido"}, "about": "Each species is calculated as one uncharged molecule in vacuum, in its lowest form found, whatever its form in a real solid, liquid or vapour. Molecules are chosen to fill series, and some have never been made.", "series": ["Loss of an alkene from NEtMe in M(NEtMe)(OMe)3, in the gas", "Loss of an alkene from X in Hf(OMe)3X, in the gas", "Loss of an alkene from NEtMe in Hf(NEtMe)Z3, in the gas"], "method": {"program": "The DFT code, in Gaussian basis sets, with all electrons and scalar relativity (X2C).", "structures": "Shapes, conformers and spins were searched with the learned potential OrbMol-v2. The lowest few of each spin were then relaxed in PBE0-D3(BJ), which also gave the harmonic vibrations. That used x2c-TZVPPall on C and H, and the energies' basis on other atoms.", "energies": "Single points on those structures, each with a search for lower electronic states, in x2c-TZVPPall (quadruple zeta from K on) with added diffuse functions, and with no counterpoise correction. Open shells are unrestricted, and so is a singlet where that lowers it. Each species has the spin that is lowest in ωB97M-V, which is the main method. ωB97M(2) is a double hybrid.", "CCSD(T)": "On restricted Hartree–Fock orbitals, in x2c-TZVPPall, plus MP2's change on going to x2c-QZVPPall with added diffuse functions. Hf to Hg instead have cc-pwCVTZ-PP and cc-pwCVQZ-PP, with core potentials. The valence is correlated, with any shells just under it, and the rest is frozen. It isn't extrapolated to a complete basis.", "thermal_terms": "An ideal gas at 1 bar, of rigid rotors with PBE0-D3(BJ)'s unscaled harmonic vibrations. The entropy of modes under about 100 cm⁻¹ is damped by Grimme's formula. Only one conformer counts, so entropies and free energies of floppy molecules are rough. All the methods share these terms, and the spin–orbit shift.", "charges_and_bond_orders": "Intrinsic charges and spin populations come from the DFT code's own form of intrinsic atomic orbitals, and bond orders are Wiberg–Mayer indices in similar orbitals.", "spin_orbit_coupling": "Its shift is that of self-consistent two-component PBE0, in a triple-zeta basis with spin–orbit core potentials on heavy atoms. A light degenerate radical has its first-order lowering instead, and a free F, Cl or Br atom has its hydride's shift plus that lowering (an atom's from the DFT code's built-in PBE atom)."}, "check_against_measurements": "This kind of step is unchecked, as the check had no such case. On 16 measured enthalpies of reductive elimination (of H2, CH4, SiH4 or a halogen, mostly from groups 13 and 14), ωB97M-V is off by a mean of 11 kJ/mol (3.7%), and passes the marks that were set beforehand.", "check_of_the_search": "Of 139 random reactions that were searched again, with 2.5 times the effort and other random starts, 0 of 263 species and 2 of 32 saddles came out over 4 kJ/mol lower. The largest fall in a barrier was 41 kJ/mol (13%). The reaction enthalpies moved by a mean of 0.1 kJ/mol (0.04%). That leaves out 1 whose repeat hadn't ended.", "products_less_reactants": {"enthalpy_at_298_K_kJ_per_mol": {"ωB97M-V": 83.9, "PBE0-D3(BJ)": 97.1, "r²SCAN-D4": 89.2, "ωB97M(2)": 87.9, "CCSD(T)": 81.7}, "agreement": "The 5 values agree on its sign. They span 15 kJ/mol, or 18% of ωB97M-V's.", "its_parts_kJ_per_mol": {"ωB97M-V electronic energy": 94.2, "spin–orbit shift": 0.1, "PBE0-D3(BJ) zero-point energy": -14.2, "heating to 298 K": 3.8}, "PBE0-D3(BJ)_entropy_at_298_K_J_per_mol_K": 172, "ωB97M-V_Gibbs_energy_at_1_bar_kJ_per_mol": {"298 K": 33, "500 K": -3, "700 K": -38}, "D3(BJ)_dispersion's_part_of_PBE0's_value_kJ_per_mol": 15.1}, "barrier": {"path": "One step, in the reactant's spin, in which a hydrogen moves from the alkyl group's second carbon to the ligand's donor atom, whose bond to that group breaks. No other mechanism was searched, and one may be faster.", "search": "It's the lowest found in 48 tries with the learned potential OrbMol-v2, refined in PBE0-D3(BJ). Only the potential's own saddle, which lies close by, was followed downhill to both sides.", "check_against_measurements": "This kind of step is unchecked, as the check had no such case. A check on 9 measured activation energies (of β-hydride elimination from alkyls of B, Al and Ga, and of the decay of SiH4, Si2H6 and GeH4) missed its marks, as only 5 gave a saddle in PBE0. With ωB97M-V added for such saddles, 9 of the same cases give one, and ωB97M-V is off by a mean of 10 kJ/mol (6.3%), and most on Si2H6, whose saddle lies under its products. Its changes between like molecules are 83% off, and too few are clear for a verdict.", "from_the_separate_reactants_to_the_saddle_without_tunnelling": {"enthalpy_at_298_K_kJ_per_mol": {"ωB97M-V": 279.9, "PBE0-D3(BJ)": 274.1, "r²SCAN-D4": 269.5, "ωB97M(2)": 280.6, "CCSD(T)": 278.4}, "agreement": "The 5 values agree on its sign. They span 11 kJ/mol, or 4% of ωB97M-V's.", "its_parts_kJ_per_mol": {"ωB97M-V electronic energy": 295.6, "spin–orbit shift": 0.0, "PBE0-D3(BJ) zero-point energy": -15.3, "heating to 298 K": -0.4}, "PBE0-D3(BJ)_entropy_at_298_K_J_per_mol_K": -2, "ωB97M-V_Gibbs_energy_at_1_bar_kJ_per_mol": {"298 K": 281, "500 K": 281, "700 K": 281}, "D3(BJ)_dispersion's_part_of_PBE0's_value_kJ_per_mol": -0.9}, "saddle_in_PBE0-D3(BJ)": {"imaginary_wavenumber_cm⁻¹": 914, "breaking": [{"bond": "C–H", "length_Å": 1.728, "order": 0.29}, {"bond": "N–C", "length_Å": 1.547, "order": 0.86}], "forming": [{"bond": "N–H", "length_Å": 1.142, "order": 0.56}], "moving_hydrogen's_intrinsic_charge_e": 0.28, "centre's_intrinsic_charge_e": 1.56, "atoms_Å": "Hf 0.000 0.000 0.000; C -3.477 -0.652 -1.598; C -2.371 -1.504 -1.069; N -1.987 -0.751 0.226; C -2.493 -1.402 1.433; H -3.228 -0.112 -2.513; H -2.790 -0.027 -0.140; H -4.433 -1.162 -1.704; H -2.638 -2.525 -0.784; H -1.472 -1.574 -1.701; H -3.571 -1.567 1.324; H -2.004 -2.364 1.597; H -2.322 -0.771 2.306; C 0.747 1.893 2.576; O 0.350 1.031 1.562; H 0.898 2.905 2.190; H 1.682 1.551 3.030; H -0.018 1.935 3.357; C -0.368 1.773 -2.738; O -0.145 1.056 -1.566; H -0.207 2.841 -2.569; H -1.396 1.623 -3.077; H 0.314 1.439 -3.525; C 2.172 -2.430 -0.430; O 1.221 -1.455 -0.160; H 2.777 -2.155 -1.298; H 1.685 -3.387 -0.641; H 2.839 -2.565 0.427"}}, "rates": {"method": "Transition-state theory for this one path, with no tunnelling or recrossing. It's capped where the step or its reverse would outrun the collisions of hard spheres 5 Å across. It's the forward rate alone, in the high-pressure limit, so a small molecule at a reactor's pressure can be far slower, and a surface far faster. The rates aren't checked against measurements, and an error of 10 kJ/mol changes one 8-fold at 300 °C. The methods share their entropies, whose error can be tenfold too, and isn't in the spread.", "200 °C": {"log10_of_the_rate_per_s": {"ωB97M-V": -18.0, "PBE0-D3(BJ)": -17.4, "r²SCAN-D4": -16.8, "ωB97M(2)": -18.1, "CCSD(T)": -17.8}, "spread_across_methods_in_powers_of_ten": 1.2, "in_ωB97M-V": {"set_by": "the saddle", "ΔH_kJ_per_mol": 280, "log10_of_the_prefactor_of_exp(−ΔH/RT)_per_s": 12.9}}, "300 °C": {"log10_of_the_rate_per_s": {"ωB97M-V": -12.5, "PBE0-D3(BJ)": -12.0, "r²SCAN-D4": -11.6, "ωB97M(2)": -12.6, "CCSD(T)": -12.4}, "spread_across_methods_in_powers_of_ten": 1.0, "in_ωB97M-V": {"set_by": "the saddle", "ΔH_kJ_per_mol": 280, "log10_of_the_prefactor_of_exp(−ΔH/RT)_per_s": 13.0}}, "400 °C": {"log10_of_the_rate_per_s": {"ωB97M-V": -8.7, "PBE0-D3(BJ)": -8.2, "r²SCAN-D4": -7.8, "ωB97M(2)": -8.7, "CCSD(T)": -8.5}, "spread_across_methods_in_powers_of_ten": 0.9, "in_ωB97M-V": {"set_by": "the saddle", "ΔH_kJ_per_mol": 280, "log10_of_the_prefactor_of_exp(−ΔH/RT)_per_s": 13.1}}}, "species": [{"species": "Hf(NEtMe)(OMe)3", "name": "(ethylmethylamido)trimethoxohafnium", "formula": "C6H17HfNO3", "spin": "singlet", "starts_relaxed": {"by the learned potential": 40, "by DFT, until clearly higher": 3}, "in_PBE0-D3(BJ)": {"bonds_to_the_centre": [{"ligand": "NEtMe", "count": 1, "distances_Å": {"Hf–N": 2.044}, "bond_order": 0.92, "relaxed_force_constant_N_per_m": 298, "ligand's_intrinsic_charge_e": -0.37}, {"ligand": "OMe", "count": 3, "distances_Å": {"Hf–O": 1.915}, "bond_order": 1.01, "relaxed_force_constant_N_per_m": 388, "ligand's_intrinsic_charge_e": -0.37}], "angles_degrees": {"N–Hf–O": [105, 110], "O–Hf–O": [109, 111]}, "centre's_charge_e": {"intrinsic": 1.52, "Bader": 2.63}, "dipole_moment_D": 0.39, "highest_filled_level_eV": -5.86, "orbital_gap_eV": 5.61, "zero_point_energy_kJ_per_mol": 612.9, "entropy_at_298_K_J_per_mol_K": 598, "strongest_harmonic_infrared_bands_[cm⁻¹,km/mol]": [[1224, 1280], [1255, 246], [2966, 242], [2998, 322], [3060, 128]], "atoms_Å": "Hf 0.000 0.000 0.000; C -1.551 -1.679 -2.277; C -2.468 -1.562 -1.075; N -1.872 -0.820 0.011; C -2.773 -0.724 1.136; H -2.032 -2.246 -3.076; H -0.623 -2.196 -2.018; H -1.297 -0.694 -2.678; H -3.410 -1.082 -1.385; H -2.745 -2.571 -0.732; H -3.044 -1.717 1.523; H -2.318 -0.163 1.954; H -3.710 -0.217 0.864; C 0.603 1.496 2.857; O 0.192 0.818 1.720; H 0.865 2.533 2.623; H 1.479 1.015 3.306; H -0.197 1.509 3.604; C 0.130 2.134 -2.508; O 0.153 1.302 -1.403; H 0.619 3.089 -2.287; H -0.899 2.346 -2.820; H 0.653 1.675 -3.355; C 2.178 -2.414 -0.556; O 1.326 -1.362 -0.275; H 2.619 -2.816 0.362; H 2.995 -2.091 -1.210; H 1.645 -3.230 -1.059"}}, {"species": "Hf(NHMe)(OMe)3", "name": "trimethoxo(methylamido)hafnium", "formula": "C4H13HfNO3", "spin": "singlet", "starts_relaxed": {"by the learned potential": 32, "by DFT, until clearly higher": 1}, "in_PBE0-D3(BJ)": {"bonds_to_the_centre": [{"ligand": "NHMe", "count": 1, "distances_Å": {"Hf–N": 2.032}, "bond_order": 0.97, "relaxed_force_constant_N_per_m": 311, "ligand's_intrinsic_charge_e": -0.38}, {"ligand": "OMe", "count": 3, "distances_Å": {"Hf–O": 1.915}, "bond_order": 1.0, "relaxed_force_constant_N_per_m": 397, "ligand's_intrinsic_charge_e": -0.38}], "angles_degrees": {"N–Hf–O": [106, 108, 110], "O–Hf–O": [108, 112, 114]}, "centre's_charge_e": {"intrinsic": 1.54, "Bader": 2.63}, "dipole_moment_D": 0.32, "highest_filled_level_eV": -6.23, "orbital_gap_eV": 5.92, "zero_point_energy_kJ_per_mol": 464.5, "entropy_at_298_K_J_per_mol_K": 552, "strongest_harmonic_infrared_bands_[cm⁻¹,km/mol]": [[489, 157], [1225, 1348], [2997, 285], [3003, 208], [3064, 161]], "atoms_Å": "Hf 0.000 0.000 0.000; C -2.129 1.276 1.910; N -0.749 1.163 1.489; H -2.285 0.952 2.946; H -2.766 0.644 1.284; H -2.515 2.298 1.819; H -0.143 1.748 2.046; C 3.176 0.679 -0.495; O 1.837 0.508 -0.179; H 3.610 1.485 0.105; H 3.746 -0.235 -0.299; H 3.300 0.939 -1.552; C -1.799 0.518 -2.719; O -1.044 0.311 -1.578; H -1.159 0.774 -3.571; H -2.367 -0.382 -2.981; H -2.510 1.338 -2.573; C -0.379 -3.115 1.004; O -0.175 -1.850 0.480; H -1.144 -3.654 0.434; H 0.544 -3.703 0.970; H -0.708 -3.061 2.047"}}, {"species": "C2H4", "name": "ethylene", "formula": "C2H4", "smiles": "C=C", "spin": "singlet"}], "run_times": ["search over shapes, conformers and spins, with the learned potential OrbMol-v2, 3 runs (6 to 28 atoms): 14 to 277 s each on 4 vCPUs (AMD EPYC).", "PBE0-D3(BJ) relaxations and vibrations, in the DFT code (28 atoms): 556 s on 16 vCPUs (AMD EPYC).", "single points in four functionals, with PBE0's charges and bond orders, in the DFT code, 2 runs (28 atoms): 171 to 204 s each on 16 vCPUs (AMD EPYC).", "PBE0-D3(BJ) relaxations and vibrations, in the DFT code (22 atoms): 455 s on 8 vCPUs (AMD EPYC).", "single points in four functionals, with PBE0's charges and bond orders, in the DFT code (22 atoms): 154 s on 8 vCPUs (AMD EPYC).", "PBE0-D3(BJ) relaxations and vibrations, in the DFT code (6 atoms): 10 s on 4 vCPUs (AMD EPYC).", "single points in four functionals, with PBE0's charges and bond orders, in the DFT code (6 atoms): 17 s on 4 vCPUs (AMD EPYC).", "PBE0 single points without and with spin–orbit coupling, in the DFT code, 3 runs (22 to 28 atoms): 21 to 32 s each on 8 vCPUs (AMD EPYC).", "CCSD(T) in a triple-zeta basis, and MP2 in a quadruple-zeta one, in the DFT code (28 atoms): 68 s on one H100.", "CCSD(T) in a triple-zeta basis, and MP2 in a quadruple-zeta one, in the DFT code, 2 runs (22 to 28 atoms): 27 to 57 s each on one H200.", "PBE0 single points without and with spin–orbit coupling, in the DFT code (6 atoms): 3 s on 4 vCPUs (AMD EPYC).", "CCSD(T) in a triple-zeta basis, and MP2 in a quadruple-zeta one, in the DFT code (6 atoms): 5 s on 4 vCPUs (AMD EPYC).", "search for the saddle point, with the learned potential OrbMol-v2 (28 atoms): 998 s on 4 vCPUs (AMD EPYC).", "PBE0-D3(BJ) saddle search and vibrations, in the DFT code (28 atoms): 287 s on 16 vCPUs (AMD EPYC)."]}